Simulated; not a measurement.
{"formula": "EuMn(CO3)2", "space_group": "R-3", "property": "magnetic ordering temperature, exchange couplings and magnons", "method": {"name": "r²SCAN+U (U = 5.4 eV on Eu and 1.7 eV on Mn) linear response, with a classical Monte Carlo", "program": "The DFT code and UppASD 6.0.2", "known_error": "It gave 0.5 to 2.9 times the measured one, and came within a quarter for none."}, "notes": ["These values belong to the calculated collinear order, which may well not be the real one, and another order would have others.", "The spins are turned slightly, with all the electrons free to relax, and the energy is mapped on E = −Σ J e·e over pairs of unit vectors, so a positive J favours parallel spins.", "The model leaves out anisotropy, which can hold a collinear order against a small gain.", "The Curie–Weiss temperature is much rougher than an ordering temperature, and can have the wrong sign where couplings compete.", "A coupling's neighbours are the number of such pairs that an atom of its first site has, on average.", "With a U the couplings and magnons may still be too strong. Classical spins order too low, which can hide that in the temperature.", "The remaining notes are on the crystal's structure and ground state.", "r²SCAN can make the volume of a compound of divalent Eu 5% too small.", "r²SCAN puts europium's filled 4f states too high, so the real gap may be much wider than r²SCAN's.", "r²SCAN+U can choose the wrong magnetic order, or give one to a crystal that really has none."], "caution": "Some of these results are doubtful; see the notes after them.", "structure": {"cell": {"a": 4.988, "c": 16.859}, "sites": [["Eu", "3a", 0, 0, 0], ["Mn", "3b", 0, 0, 0.5], ["C", "6c", 0, 0, 0.2424], ["O", "18f", 0.044, 0.2772, 0.2437]], "relaxed_in": "r²SCAN+U (U = 1.7 eV on Mn)", "starting_structure": "a calculated one from the Open Quantum Materials Database"}, "values": {"curie_temperature_K": null, "mean_field_temperature_K": null, "curie_weiss_temperature_K": -6.6, "model_keeps_the_order": false, "magnon_bandwidth_meV": null, "mean_spins_with_what_they_induce_μB": {"Eu": 7.0, "Mn": 5.0}, "chief_couplings": [{"pair": "Eu–Mn", "distance_Å": 4.02, "neighbours": 6, "spins": "opposed", "J_meV": 0.03}, {"pair": "Eu–Eu", "distance_Å": 4.99, "neighbours": 6, "spins": "parallel", "J_meV": 0.03}, {"pair": "Mn–Mn", "distance_Å": 4.99, "neighbours": 6, "spins": "parallel", "J_meV": -1.0}]}, "ground_state": {"method": "r²SCAN+U", "program": "dft", "energy_above_hull_meV_per_atom": 22, "magnetic_order": "ferrimagnetic", "kind_of_order_is_decided_in_this_method": false}, "notes_on_the_results": {"notes": ["Europium's couplings are weak, so they can be sensitive to the PAW data, to the U, and to the orbitals on which that acts, which here are orthogonalised pseudo-atomic ones.", "In this calculation it is an insulator.", "All of one atom's couplings add up to: Eu +0.02, Mn −6.20 meV. In such a sum each counts as positive where it favours this order. The model fades them out between 7 and 14 Å, and each sum is of the faded ones, though the chief couplings are given whole. In the model, parallel spins lie 0.19 meV per spin below this order, with the structure held.", "Cooled in UppASD, the model ends in a spiral or canted state, 2.4 meV per spin below this order. In that state the Eu–Mn pairs at 4.02 Å that are opposed in this order have a mean cosine of +0.02, and the Mn–Mn pairs at 4.99 Å that are parallel in this order have a mean cosine of −0.50.", "In a classical Monte Carlo (UppASD) the cooled state orders at 3.3 K, against 12 K in mean field. Since that state isn't the collinear order that was calculated, neither of its temperatures is given as a value. Couplings from small turns may not hold so far from the calculated order, so they suggest only that turning some spins would lower it. In one direction its order has next to no stiffness, since its layers or chains are hardly coupled or since couplings cancel, and a lone layer or chain of such spins never quite orders. So the Monte Carlo's figure is only an estimate: the temperature at which the order spreads across the finite sample that was simulated, or across one of its layers. Whether and where the real crystal orders would depend on its anisotropy and on quantum fluctuations, which are left out. In a ferrimagnet the Curie–Weiss temperature describes only the susceptibility far above the transition, and says little about the transition itself.", "The response is on a k-mesh of 196 points, with a smearing of 0.05 eV.", "With the same couplings, quantum spins that all had one S would have mean-field and Curie–Weiss temperatures (S + 1)/S times as large as these classical ones. But the model's moments differ in size, and if the real spins do too, no such factor holds.", "The remaining notes are on the crystal's structure and ground state.", "The magnetic order is undecided, since the lowest states are too close to rank with confidence."]}, "run_times": {"this_property": ["r²SCAN+U single point (10 atoms, 196 k-points, spin-polarised, light settings): 15 s on 4 vCPUs (Intel Xeon).", "r²SCAN+U single point with exchange couplings (10 atoms, 196 k-points, spin-polarised): 6.9 min on 4 vCPUs (Intel Xeon).", "UppASD, classical Heisenberg Monte Carlo temperature scan with the model's ground state (2 spins and 200 couplings per cell, supercells of some thousands of spins): 3.0 min on 2 vCPUs (AMD EPYC).", "Together these used 35 vCPU-minutes."]}}